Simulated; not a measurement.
{"formula": "Co3MnN4", "space_group": "I-42m", "property": "magnetic ordering temperature, exchange couplings and magnons", "method": {"name": "r²SCAN linear response, with a classical Monte Carlo", "program": "The DFT code and UppASD 6.0.2"}, "notes": ["The spins are turned slightly, with all the electrons free to relax, and the energy is mapped on E = −Σ J e·e over pairs of unit vectors, so a positive J favours parallel spins.", "The model leaves out anisotropy, which can hold a collinear order against a small gain.", "The Curie–Weiss temperature is much rougher than an ordering temperature, and can have the wrong sign where couplings compete.", "A coupling's neighbours are the number of such pairs that an atom of its first site has, on average.", "An element's sites are numbered as they come in the structure.", "The remaining notes are on the crystal's structure and ground state.", "r²SCAN can give a metal moments that are too large, or that the real one lacks, and can choose the wrong order.", "r²SCAN puts the magnetic metals Cr, Fe and Co too low in energy beside many of their compounds, so this crystal's energy above the hull may be too high."], "caution": "Some of these results are doubtful; see the notes after them.", "values": {"curie_temperature_K": null, "mean_field_temperature_K": null, "curie_weiss_temperature_K": -1190, "model_keeps_the_order": false, "magnon_bandwidth_meV": null, "mean_spins_with_what_they_induce_μB": {"Co1": 1.83, "Co2": 1.76, "Mn": 1.39}, "chief_couplings": [{"pair": "Co1–Mn", "distance_Å": 3.03, "neighbours": 4, "spins": "parallel", "J_meV": -32.6}, {"pair": "Co2–Co2", "distance_Å": 3.03, "neighbours": 4, "spins": "parallel", "J_meV": -14.1}, {"pair": "Co2–Co2", "distance_Å": 4.29, "neighbours": 2, "spins": "parallel", "J_meV": -6.1}, {"pair": "Co2–Co2", "distance_Å": 4.29, "neighbours": 4, "spins": "parallel", "J_meV": 4.8}, {"pair": "Co1–Co2", "distance_Å": 3.04, "neighbours": 8, "spins": "opposed", "J_meV": -19.3}, {"pair": "Co1–Co2", "distance_Å": 5.26, "neighbours": 8, "spins": "opposed", "J_meV": -2.9}, {"pair": "Co1–Co2", "distance_Å": 5.26, "neighbours": 8, "spins": "opposed", "J_meV": -1.4}, {"pair": "Co2–Mn", "distance_Å": 3.04, "neighbours": 4, "spins": "opposed", "J_meV": -30.2}, {"pair": "Co1–Co1", "distance_Å": 4.29, "neighbours": 4, "spins": "parallel", "J_meV": 6.6}]}, "structure": {"cell": {"a": 4.291, "c": 8.602}, "sites": [["Co", "2a", 0, 0, 0], ["Co", "4d", 0, 0.5, 0.25], ["Mn", "2b", 0, 0, 0.5], ["N", "8i", 0.2413, 0.2413, 0.3785]], "relaxed_in": "r²SCAN", "starting_structure": "a calculated one from the Alexandria database"}, "ground_state": {"method": "r²SCAN", "program": "dft", "energy_above_hull_meV_per_atom": 106, "magnetic_order": "ferrimagnetic"}, "notes_on_the_results": {"notes": ["In this calculation it is a metal.", "All of one atom's couplings add up to: Co1 +75.6, Co2 +163, Mn +97.4 meV. In such a sum each counts as positive where it favours this order. The model fades them out between 12 and 24 Å, and each sum is of the faded ones, though the chief couplings are given whole. In the model, parallel spins lie 224 meV per spin above this order, with the structure held.", "Cooled in UppASD, the model ends in a spiral or canted state, 3.9 meV per spin below this order. That gain is 5.9% of the cooled state's energy. In that state the Co1–Mn pairs at 3.03 Å that are parallel in this order have a mean cosine of +0.17, and the Co2–Mn pairs at 3.04 Å that are opposed in this order have a mean cosine of −0.80.", "In a classical Monte Carlo (UppASD) the cooled state orders at 289 K, against 592 K in mean field. Since that state isn't the collinear order that was calculated, neither of its temperatures is given as a value. Couplings from small turns may not hold so far from the calculated order, so they suggest only that turning some spins would lower it. In a ferrimagnet the Curie–Weiss temperature describes only the susceptibility far above the transition, and says little about the transition itself.", "The response is on a k-mesh of 1,024 points, with a smearing of 0.1 eV.", "A metal's distant couplings converge slowly. In our test on 142 metals of up to 16 atoms, by the force theorem, a k-mesh 1.5 times as fine, with the couplings faded out by 36 Å, changed the mean-field temperature by a median 1%. It changed those stiffnesses and magnon speeds that we would give as values by a median 3%, and one in ten by over 14%, and it reversed the order's stability against small turns in 9 of the metals.", "The remaining notes are on the crystal's structure and ground state.", "Against the structure on which the magnetic orders were first compared, the lowest one's relaxation strains the crystal by up to 1.2%."]}, "run_times": {"this_property": ["r²SCAN single point (8 atoms, 200 k-points, spin-polarised, light settings): 10 s on 4 vCPUs (AMD EPYC).", "r²SCAN single point with exchange couplings (8 atoms, 1,024 k-points, spin-polarised): 23 min on 4 vCPUs (Intel Xeon).", "UppASD, classical Heisenberg Monte Carlo temperature scan with the model's ground state (4 spins and 5,796 couplings per cell, supercells of some thousands of spins): 13 min on 4 vCPUs (Intel Xeon).", "Together these used 2.4 vCPU-hours."]}}